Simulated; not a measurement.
{"formula": "Ba5Zn2(BO3)4F2", "space_group": "C2/c", "property": "phonon spectrum", "method": {"name": "harmonic phonons by finite displacements in r²SCAN", "program": "The DFT code for the forces and phonopy 4.13 for the interpolation, with our own scripts for the force constants and sums", "known_error": "In our tests of r²SCAN on insulators without moments, the highest optical frequency at Γ, without any longitudinal shift, was typically 1.3% from the measured one (91 crystals) and the entropy at 298 K 1.2% (62), with nine in ten within about 6 and 4%, but one soft polar mode was 30% too low."}, "notes": ["The force constants are from frozen waves at 6 distinct wavevectors, on a superlattice that is at least 14 Å across.", "The LO–TO splitting is from Born charges and ε∞ found by perturbation theory with r²SCAN.", "The optical frequencies at Γ are without the shift of the longitudinal modes.", "The sums over the modes are given whether or not the crystal survives to each temperature, and leave out anharmonicity and thermal expansion.", "An instability between the calculated wavevectors could be missed, as could a weak one to a uniform strain.", "The Debye temperature is that of a Debye spectrum with the same mean frequency, and can lie far from the usual one, which rests on the sound waves.", "The dispersion's lines are in the reciprocal axes of the conventional cell, and run from Γ up to the wave that doubles the primitive cell. A point with * is interpolated, which is least sure for the lowest branches, and can make a real mode imaginary. At ζ = 0 the longitudinal modes have their shift for that direction. Only the lowest and the highest modes are listed, and … stands for the rest.", "Wavevectors q are in the reciprocal axes of the conventional cell.", "The remaining notes are on the crystal's structure and ground state.", "The gap in r²SCAN is typically 20 to 30% too narrow, by our tests."], "values": {"has_imaginary_modes": false, "highest_frequency_cm-1": 1373, "optical_frequencies_at_gamma_cm-1": [53, 54, 55, 56, 62, 65, 66, 74, 76, 77, 80, 81, 83, 84, 85, 89, 90, 94, 96, 96, 99, 102, 103, 106, 107, 108, 114, 119, 121, 122, 123, 125, 128, 133, 136, 136, 140, 141, 143, 147, 148, 153, 153, 155, 155, 156, 156, 161, 163, 164, 167, 168, 170, 172, 177, 179, 180, 181, 184, 184, 188, 192, 193, 198, 200, 208, 210, 212, 214, 219, 223, 236, 241, 243, 245, 263, 264, 265, 266, 274, 281, 291, 301, 310, 312, 318, 322, 325, 329, 337, 342, 352, 360, 367, 368, 434, 454, 459, 469, 556, 559, 563, 564, 589, 598, 600, 602, 607, 607, 609, 612, 617, 622, 622, 623, 751, 753, 762, 762, 763, 766, 767, 767, 928, 929, 929, 930, 931, 935, 935, 936, 1197, 1197, 1203, 1231, 1235, 1236, 1241, 1245, 1255, 1258, 1261, 1262, 1263, 1298, 1313, 1347], "highest_longitudinal_frequency_at_gamma_cm-1": 1373, "frequencies_at_zone_boundary_cm-1": {"q = (1, 0, 0)": [29, 30, 31, 35, 60, 61, 64, 66, 67, 67, 68, 70, 75, 80, 82, 84, 85, 86, 86, 86, 91, 91, 92, 96, 99, 102, 106, 107, 112, 112, 115, 120, 121, 124, 125, 132, 133, 135, 138, 141, 144, 146, 148, 150, 151, 152, 154, 155, 156, 158, 159, 164, 166, 167, 168, 171, 177, 177, 178, 180, 183, 185, 186, 189, 194, 195, 203, 205, 208, 212, 215, 216, 229, 230, 231, 238, 252, 262, 262, 266, 266, 273, 273, 283, 290, 301, 312, 318, 322, 322, 327, 340, 342, 351, 353, 360, 367, 368, 436, 454, 460, 469, 556, 559, 563, 565, 589, 598, 601, 604, 605, 607, 609, 615, 616, 617, 622, 626, 751, 753, 762, 762, 763, 766, 767, 768, 928, 929, 929, 930, 931, 935, 935, 937, 1196, 1203, 1228, 1232, 1239, 1244, 1248, 1250, 1252, 1258, 1262, 1267, 1275, 1298, 1313, 1372], "q = (1, 0, 1/2)": [42, 42, 50, 50, 60, 60, 65, 65, 70, 70, 72, 72, 75, 75, 80, 80, 84, 84, 88, 88, 92, 92, 98, 98, 103, 103, 107, 107, 112, 112, 116, 116, 122, 122, 128, 128, 129, 129, 134, 134, 140, 140, 146, 146, 153, 153, 156, 156, 160, 160, 164, 164, 167, 167, 169, 169, 175, 175, 183, 183, 184, 184, 189, 189, 190, 190, 203, 203, 209, 209, 215, 215, 234, 234, 242, 242, 249, 249, 260, 260, 281, 281, 285, 285, 294, 294, 310, 310, 320, 320, 331, 331, 340, 340, 365, 365, 371, 371, 450, 450, 459, 459, 558, 558, 562, 562, 598, 598, 604, 604, 607, 607, 610, 610, 617, 617, 621, 621, 752, 752, 763, 763, 766, 766, 769, 769, 928, 928, 929, 929, 933, 933, 936, 936, 1198, 1198, 1212, 1212, 1238, 1238, 1246, 1246, 1258, 1258, 1265, 1265, 1305, 1305, 1318, 1318], "q = (0, 0, 1/2)": [43, 43, 54, 54, 59, 59, 63, 63, 67, 67, 70, 70, 74, 74, 81, 81, 84, 84, 91, 91, 93, 93, 96, 96, 102, 102, 108, 108, 112, 112, 115, 115, 121, 121, 123, 123, 131, 131, 134, 134, 143, 143, 146, 146, 152, 152, 154, 154, 162, 162, 163, 163, 169, 169, 170, 170, 174, 174, 180, 180, 184, 184, 189, 189, 193, 193, 207, 207, 208, 208, 216, 216, 229, 229, 243, 243, 250, 250, 261, 261, 281, 281, 283, 283, 294, 294, 308, 308, 318, 318, 334, 334, 342, 342, 363, 363, 370, 370, 450, 450, 460, 460, 558, 558, 562, 562, 599, 599, 603, 603, 606, 606, 613, 613, 617, 617, 620, 620, 752, 752, 763, 763, 767, 767, 769, 769, 928, 928, 929, 929, 933, 933, 936, 936, 1201, 1201, 1209, 1209, 1238, 1238, 1248, 1248, 1252, 1252, 1269, 1269, 1305, 1305, 1318, 1318], "q = (1/2, 1/2, 0)": [45, 47, 47, 51, 51, 57, 62, 63, 64, 68, 73, 80, 80, 81, 83, 84, 84, 86, 89, 90, 93, 95, 97, 97, 99, 100, 104, 105, 108, 108, 115, 119, 120, 127, 127, 128, 129, 131, 140, 142, 144, 145, 146, 148, 149, 150, 153, 156, 156, 158, 163, 165, 166, 170, 170, 173, 174, 177, 179, 180, 184, 185, 186, 187, 197, 200, 200, 205, 214, 219, 219, 222, 222, 228, 232, 244, 246, 253, 256, 267, 269, 270, 272, 283, 291, 307, 309, 313, 322, 323, 329, 330, 337, 338, 359, 360, 365, 365, 444, 444, 471, 471, 558, 559, 560, 561, 592, 592, 603, 606, 607, 607, 609, 614, 615, 615, 623, 624, 760, 760, 763, 763, 763, 765, 766, 766, 927, 929, 929, 931, 933, 933, 936, 936, 1196, 1200, 1207, 1218, 1237, 1238, 1245, 1256, 1259, 1264, 1268, 1276, 1286, 1298, 1316, 1324], "q = (1/2, 1/2, 1/2)": [50, 50, 54, 56, 57, 62, 64, 66, 69, 70, 72, 72, 75, 76, 78, 78, 82, 82, 89, 89, 93, 97, 97, 98, 103, 104, 108, 110, 112, 112, 116, 117, 119, 124, 125, 127, 132, 132, 133, 135, 137, 138, 147, 149, 150, 150, 152, 155, 156, 159, 162, 163, 166, 168, 172, 173, 174, 177, 178, 179, 180, 182, 190, 193, 194, 198, 206, 207, 213, 214, 220, 221, 225, 227, 245, 245, 246, 247, 262, 262, 275, 276, 279, 279, 298, 299, 317, 319, 319, 320, 325, 326, 332, 333, 362, 362, 371, 372, 455, 455, 455, 456, 558, 558, 561, 561, 600, 600, 604, 604, 605, 607, 607, 611, 617, 617, 619, 621, 759, 759, 763, 763, 763, 764, 765, 766, 928, 928, 930, 931, 934, 934, 935, 936, 1197, 1198, 1206, 1207, 1243, 1246, 1250, 1250, 1258, 1271, 1272, 1280, 1286, 1291, 1309, 1312]}, "dispersion_cm-1": {"(ζ, 0, 0)": {"ζ = 0": [0, 0, 0, 53, 54, 55, 56, 62, 65, 66, 75, 76, 77, 80, 81, 83, 85, "…", 1263, 1275, 1298, 1313, 1372], "ζ = 1/2*": [16, 17, 36, 44, 45, 59, 62, 62, 65, 66, 72, 74, 77, 80, 83, "…", 1265, 1275, 1298, 1313, 1372], "ζ = 1": [29, 30, 31, 35, 60, 61, 64, 66, 67, 67, 68, 70, 75, 80, 82, "…", 1267, 1275, 1298, 1313, 1372]}, "(0, ζ, 0)": {"ζ = 0": [0, 0, 0, 53, 54, 55, 56, 62, 65, 66, 74, 76, 77, 80, 81, 83, 84, "…", 1263, 1290, 1304, 1313, 1347], "ζ = 1/2*": [45, 46, 47, 50, 52, 57, 63, 63, 64, 68, 73, 79, 80, 81, 81, "…", 1275, 1286, 1296, 1318, 1323], "ζ = 1": [29, 30, 31, 35, 60, 61, 64, 66, 67, 67, 68, 70, 75, 80, 82, "…", 1267, 1275, 1298, 1313, 1372]}, "(0, 0, ζ)": {"ζ = 0": [0, 0, 0, 53, 54, 55, 56, 62, 65, 66, 75, 76, 77, 80, 81, 83, 85, 85, "…", 1263, 1291, 1298, 1313, 1351], "ζ = 1/4*": [23, 28, 43, 54, 55, 59, 60, 62, 66, 69, 71, 74, 76, 77, 78, "…", 1266, 1297, 1302, 1313, 1339], "ζ = 1/2": [43, 43, 54, 54, 59, 59, 63, 63, 67, 67, 70, 70, 74, 74, 81, 81, 83, 83, 91, 91, 93, 93, 96, 96, 102, 102, 108, 108, 112, 112, "…", 1248, 1248, 1252, 1252, 1269, 1269, 1305, 1305, 1318, 1318]}}, "density_of_states": {"bin_width_cm-1": 100, "percent_of_modes": [16, 28, 13, 8, 3, 4, 7, 5, 0, 5, 0, 1, 8, 2]}, "mean_frequency_cm-1": 413, "mean_frequency_by_element_cm-1": {"Ba": 100, "Zn": 192, "B": 892, "O": 452, "F": 230}, "debye_temperature_of_the_mean_frequency_K": 793, "widest_gap_cm-1": 258, "branch_groups": [{"branches": 98, "range_cm-1": [0, 377], "kinetic_energy_percent": {"O": 42, "Ba": 31, "F": 12, "Zn": 11}}, {"branches": 4, "range_cm-1": [434, 471], "kinetic_energy_percent": {"O": 74, "Zn": 15, "B": 11}}, {"branches": 4, "range_cm-1": [556, 565], "kinetic_energy_percent": {"O": 91}}, {"branches": 12, "range_cm-1": [589, 626], "kinetic_energy_percent": {"O": 89}}, {"branches": 8, "range_cm-1": [751, 773], "kinetic_energy_percent": {"B": 78, "O": 22}}, {"branches": 8, "range_cm-1": [927, 937], "kinetic_energy_percent": {"O": 99}}, {"branches": 16, "range_cm-1": [1195, 1373], "kinetic_energy_percent": {"B": 73, "O": 27}}], "zero_point_energy_meV_per_atom": 76.9, "vibrational_free_energy_meV_per_atom": {"50 K": 76, "100 K": 74, "200 K": 61, "298 K": 41, "600 K": -56, "1000 K": -237}, "vibrational_entropy_J_per_K_mol_atoms": {"50 K": 2.5, "100 K": 7.7, "200 K": 16.6, "298 K": 23.3, "600 K": 37.4, "1000 K": 49.1}, "isochoric_heat_capacity_J_per_K_mol_atoms": {"50 K": 4.9, "100 K": 10.2, "200 K": 15.3, "298 K": 18.0, "600 K": 22.1, "1000 K": 23.7}, "isochoric_specific_heat_at_298_K_J_per_g_K": 0.414, "mean_on_site_force_constant_N_per_m": {"Ba": 101, "Zn": 204, "B": 609, "O": 294, "F": 64}, "rms_displacement_along_one_axis_at_298_K_Å": {"Ba": 0.097, "Zn": 0.096, "B": 0.092, "O": 0.115, "F": 0.119}, "rms_displacement_along_one_axis_at_0_K_Å": {"Ba": 0.038, "Zn": 0.044, "B": 0.055, "O": 0.064, "F": 0.067}, "rms_displacement_by_axis_at_298_K_Å": {"Ba": {"a": 0.092, "b": 0.1, "c": 0.097}, "Zn": {"a": 0.093, "b": 0.096, "c": 0.101}, "B": {"a": 0.086, "b": 0.097, "c": 0.092}, "O": {"a": 0.104, "b": 0.117, "c": 0.124}, "F": {"a": 0.136, "b": 0.111, "c": 0.103}}}, "structure": {"cell": {"a": 25.793, "b": 7.285, "c": 8.008, "beta": 105.55}, "sites": [["Ba", "4e", 0, 0.0692, 0.25], ["Ba", "8f", 0.0747, 0.3893, 0.6651], ["Ba", "8f", 0.1675, 0.0935, 0.4035], ["Zn", "8f", 0.1911, 0.3456, 0.0167], ["B", "8f", 0.0767, 0.1929, 0.03], ["B", "8f", 0.225, 0.3477, 0.7239], ["O", "8f", 0.0244, 0.2525, 0.9605], ["O", "8f", 0.0874, 0.0168, 0.0912], ["O", "8f", 0.1171, 0.3184, 0.0282], ["O", "8f", 0.182, 0.2739, 0.7721], ["O", "8f", 0.2179, 0.4093, 0.556], ["O", "8f", 0.2242, 0.1438, 0.1644], ["F", "8f", 0.0776, 0.3123, 0.3512]], "relaxed_in": "r²SCAN", "starting_structure": "a calculated one from the Materials Project"}, "ground_state": {"method": "r²SCAN", "program": "dft", "energy_above_hull_meV_per_atom": 0, "magnetic_order": "none"}, "notes_on_the_results": {"notes": ["The zone's boundary is listed only where a wave doubles the cell. The softest mode there has 56% of its kinetic energy on Ba, 21% on Zn and 18% on O, and moves the atoms mostly along b."]}, "run_times": {"this_property": ["r²SCAN single point, 341 runs: from 26 s (50 atoms, 48 k-points) to 2.4 min (100 atoms, 24 k-points) on 16 vCPUs (AMD EPYC), summing to 6.9 h.", "r²SCAN DFPT permittivity and Born charges with their ground state (50 atoms, 15 k-points, further k-points of its own for the field's response): 57 s on 16 vCPUs (AMD EPYC).", "phonopy, phonon spectrum and thermal properties from given force constants (50 atoms): 23 s on 4 vCPUs (AMD EPYC).", "phonopy, phonon density of states from given force constants (50 atoms): 9 s on 4 vCPUs (AMD EPYC).", "phonopy, phonon dispersion from given force constants (50 atoms): 3 s on 4 vCPUs (AMD EPYC).", "Together these used 111 vCPU-hours."]}}